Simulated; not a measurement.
{"formula": "Pd", "space_group": "R-3m", "property": "plasma frequency and Fermi velocity", "method": {"name": "r²SCAN", "program": "The DFT code and BoltzTraP2 26.3.1", "known_error": "In our tests on 28 metals, its plasma frequencies missed the measured ones by 13% in the median and were mostly too high, most of all in the magnets Fe and FeSn, at 1.7 and 2.6 times the measured."}, "notes": ["BoltzTraP2 interpolated the bands from 515 irreducible k-points. The sums over the Fermi surface are at 300 K, without spin–orbit coupling. The plasma frequency is Drude's, unscreened. All electrons are taken to have one mean free path λ, which isn't calculated. Correlations that make electrons heavier are left out.", "These are the figures of the magnetic order that is given, and can change much with that order."], "caution": "The crystal's structure or ground state is in some doubt; see the notes after the results.", "values": {"plasma_frequency_eV": 6.08, "rms_fermi_velocity_1e5_m_per_s": 4.07, "resistivity_times_mean_free_path_1e-16_ohm_m2": 6.79, "lowest_plasma_frequency_eV": 5.34, "highest_plasma_frequency_eV": 6.41, "resistivity_times_mean_free_path_along_best_axis_1e-16_ohm_m2": 6.15, "resistivity_times_mean_free_path_along_worst_axis_1e-16_ohm_m2": 8.6, "spin_polarisation_of_current_percent": 1}, "measured": ["Measured on Pd (Fm-3m): plasma energy 5.46 eV (Drude fit by eye to infrared optical constants).", "Measured on Pd (Fm-3m): plasma energy 6.5 eV (crystalline, Drude range up to 0.16 eV, damping 0.16 eV, optical)."], "structure": {"cell": {"a": 2.757, "c": 20.512}, "sites": [["Pd", "3a", 0, 0, 0], ["Pd", "6c", 0, 0, 0.2225]], "relaxed_in": "r²SCAN", "starting_structure": "a calculated one from the Alexandria database"}, "ground_state": {"method": "r²SCAN", "program": "dft", "energy_above_hull_meV_per_atom": 19, "magnetic_order": "ferromagnetic"}, "notes_on_the_results": {"notes": ["The plasma frequency is 6.41 eV in the ab plane and 5.34 along c, with a root mean square of 6.08.", "The resistivity times λ is 6.15 × 10⁻¹⁶ Ω m² in the ab plane and 8.60 along c, with a harmonic mean of 6.79.", "The mean plasma frequency is 4.31 eV for the majority spin and 4.28 eV for the minority spin, which add in squares. In these sums the two spins have 0.11 and 1.17 states per eV and atom, with root-mean-square velocities of 9.71 and 3.00 × 10⁵ m/s. With one relaxation time, the current's spin polarisation is 1%, in favour of the majority spin.", "The remaining notes are on the crystal's structure and ground state.", "Another structure of this formula, a measured one (COD 9008478) in space group Fm-3m, lies 18 meV per atom below the crystal.", "DFT often gives a metal weak moments that the real one lacks, so this one's may not be real."]}, "run_times": {"this_property": ["r²SCAN single point with band energies, 3 runs (3 atoms, 5,776 k-points, spin-polarised): from 6 s (bands at 198 k-points) to 15 s (bands at 515 k-points) on 16 vCPUs (AMD EPYC), summing to 28 s.", "BoltzTraP2, band interpolation and Boltzmann transport, 2 runs (3 atoms): 27 s (17 bands, 515 irreducible k-points) and 34 s (16 bands, 198 irreducible k-points) on 4 vCPUs (AMD EPYC).", "Together these used 12 vCPU-minutes."]}}